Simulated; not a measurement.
{"material": "amorphous La₃₉Hf₃₃Zr₂₈ oxide", "nominal_atomic_percent": {"Hf": 11.76, "La": 13.9, "O": 64.35, "Zr": 9.98}, "how_its_cells_were_made": "The learned potential PET-MAD-S 1.6 cooled 6 melts of about 100 atoms (starting temperature 4400 to 4500 K) at 98 to 99 K/ps, with its pressure corrected to DFT's, to 45% of their starting temperature, and then to 300 K in a few ps. VASP, in r²SCAN+rVV10 without spin, then relaxed each glass's atoms and volume at 0 K. Springs kept the hot anions from pairing. So fast a quench leaves more disorder than a real glass has, and the composition may really crystallise or unmix.", "cell": "Number 5 of 6. One cell's values scatter about the glass's.", "atoms_in_the_cell": {"Hf": 11, "La": 14, "O": 63, "Zr": 10}, "structure": {"method": "A learned potential's quench, last relaxed in r²SCAN+rVV10 by our DFT code.", "cubic_cell_side_angstrom": 11.091, "positions_angstrom": {"Hf": [[9.34, 10.91, 1.65], [10.13, 6.07, 4.93], [2.08, 7.96, 0.55], [0.86, 1.88, 9.04], [3.97, 2.8, 3.47], [2.02, 7.77, 6.12], [10.65, 3.03, 5.99], [5.29, 5.98, 5.19], [5.98, 9.72, 0.62], [2.27, 9.54, 8.81], [9.91, 8.87, 7.15]], "La": [[4.54, 6.59, 8.78], [3.96, 9.05, 3.6], [7.86, 3.85, 3.43], [5.38, 6.33, 1.62], [5.9, 9.63, 7.35], [2.67, 0.73, 5.86], [0.5, 5.99, 9.09], [8.23, 0.46, 9.49], [7.83, 8.55, 3.75], [2.02, 5.43, 3.51], [2.52, 0.48, 1.26], [2.94, 4.04, 0.04], [8.94, 7.7, 10.91], [7.92, 5.95, 7.54]], "O": [[4.65, 4.82, 3.45], [9.41, 9.98, 10.94], [9.58, 7.47, 8.59], [3.82, 2.45, 7.64], [3.46, 0.73, 3.4], [9.0, 4.98, 10.25], [7.39, 0.27, 0.89], [8.37, 0.08, 3.45], [4.3, 8.58, 0.97], [6.89, 3.93, 8.26], [6.06, 7.23, 6.68], [6.57, 9.56, 9.81], [7.13, 8.15, 1.31], [5.32, 2.85, 10.27], [10.25, 9.95, 5.35], [0.79, 8.57, 7.62], [5.84, 10.17, 2.81], [4.59, 4.97, 6.88], [2.56, 7.61, 9.7], [2.72, 4.97, 8.92], [6.74, 4.55, 5.49], [3.4, 6.93, 4.87], [4.85, 0.39, 0.14], [6.13, 1.13, 8.1], [6.74, 4.28, 1.3], [4.89, 5.34, 10.69], [1.88, 3.12, 2.43], [0.84, 1.83, 4.93], [6.1, 2.14, 2.99], [2.51, 1.75, 10.22], [9.79, 4.84, 6.53], [1.91, 9.89, 10.75], [6.91, 6.44, 9.62], [2.79, 3.75, 5.0], [3.45, 8.37, 7.36], [1.98, 9.55, 5.06], [9.48, 2.31, 4.39], [10.21, 1.56, 1.27], [1.37, 0.18, 8.07], [1.89, 9.02, 2.32], [7.2, 10.18, 5.42], [9.85, 9.03, 2.48], [9.72, 1.62, 6.98], [8.67, 6.11, 3.67], [7.2, 1.72, 5.62], [1.46, 5.89, 6.69], [4.13, 2.57, 1.45], [0.58, 3.78, 10.27], [0.01, 4.4, 4.3], [9.92, 3.87, 1.98], [4.76, 2.05, 5.21], [5.81, 7.36, 3.79], [8.61, 10.25, 7.56], [3.98, 10.55, 8.59], [2.81, 6.21, 1.42], [10.2, 1.67, 9.79], [9.07, 7.56, 5.93], [0.35, 0.2, 2.8], [4.65, 10.45, 5.44], [0.54, 7.35, 4.46], [7.84, 2.57, 10.81], [1.01, 3.1, 7.46], [0.3, 7.16, 0.05]], "Zr": [[5.95, 2.86, 6.78], [2.73, 4.21, 6.99], [6.11, 1.99, 0.93], [4.44, 1.3, 9.27], [6.85, 4.44, 10.27], [9.82, 3.32, 0.04], [0.37, 9.48, 3.66], [8.86, 0.45, 5.52], [6.01, 0.47, 4.33], [0.02, 2.41, 3.02]]}}, "density": {"method": "The volume that VASP's r²SCAN+rVV10 gave after the learned potential's quench.", "known_error": "It was 4% from the measured density (root mean square) in 45 oxide glasses and dense films.", "g_per_cm3": 7.09}, "thermal_conductivity": {"method": "Calculated by the harmonic theory of Allen and Feldman, in r²SCAN+rVV10 without spin, by our plane-wave PAW DFT code. That relaxed the cell's atoms again at its volume, to 0.003 eV/Å, and found its force constants by perturbation theory, at 500 eV and Γ. They were interpolated to 4×4×4 wavevectors, with the long-ranged forces of the Born charges. A mode's diffusivity sums its couplings to the others by the heat flux, and we gave that sum's delta function a Gaussian's standard deviation of 1 meV, which is four spacings of the lower half of the modes. The modes have Bose–Einstein statistics, and the structure is frozen at every temperature. Anharmonicity, the long free paths of sound waves, any electrons' heat and a film's interfaces are left out.", "known_error": "It usually reads low, and it failed its check on films. For about 55 bulk oxide glasses at room temperature, it gave a median 0.8 of the measured value, and 0.65 to 1.1 for eight in ten. About a quarter of those were measured as diffusivities, which we multiplied by our own heat capacities. For 19 oxide and nitride films the median was 0.8 too, but that range was 0.5 to 1.6, and it predicted the changes between one laboratory's films no better than assuming none. In–Zn and In–Ga–Zn oxides read 0.45 to 0.75, and no oxide of Hf or Zr could be checked. Other temperatures are nearly unchecked, and the cold values can be much lower still, as Si₃N₄'s was at 100 K.", "at_300_k_w_per_m_k": 0.806, "along_x_y_and_z_at_300_k_w_per_m_k": [0.826, 0.774, 0.817], "by_temperature_w_per_m_k": {"100 K": 0.421, "150 K": 0.574, "200 K": 0.681, "250 K": 0.755, "300 K": 0.806, "400 K": 0.867, "500 K": 0.9, "600 K": 0.919}}, "dielectric_response": {"method": "Perturbation theory in r²SCAN+rVV10 by our DFT code, on a shifted 2×2×2 mesh, with the ions' part from the harmonic modes at Γ. One soft mode can dominate that part in a cell.", "known_error": "These weren't themselves checked against measurements. In 356 oxide cells both constants were a median 2% above those of a method in VASP, whose static constant erred by about 25% against measured oxides. That one was 1.6 to 1.8 times too high for five of nine films with much La or Zr, and only 0.4 to 0.6 of the four highest measured constants, those of Nb₂O₅, SrTa₂O₆, LaLuO₃ and a bismuth borate.", "electronic_dielectric_constant": 4.41, "static_dielectric_constant": 24.6, "mean_born_charges_e": {"Hf": 4.84, "La": 4.24, "O": -2.59, "Zr": 5.07}}, "run_times": ["r²SCAN+rVV10 relaxation, perturbation theory with a field and Allen–Feldman sums in our DFT code (98 atoms): 715 s on 16 vCPUs (AMD EPYC)."]}